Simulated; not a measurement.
{"reaction": "TaF4(OiPr) → TaF4 + OiPr", "what": "Loss of OiPr from tetrafluoro(isopropoxo)tantalum as a radical, in the gas", "ligands": {"OiPr": "isopropoxo"}, "about": "Each species is calculated as one uncharged molecule in vacuum, in its lowest form found, whatever its form in a real solid, liquid or vapour. Molecules are chosen to fill series, and some have never been made.", "series": ["Loss of X from TaF4X as a radical, in the gas", "Loss of OiPr from Ta(OiPr)Z4 as a radical, in the gas"], "method": {"program": "The DFT code, in Gaussian basis sets, with all electrons and scalar relativity (X2C).", "structures": "Shapes, conformers and spins were searched with the learned potential OrbMol-v2. The lowest few of each spin were then relaxed in PBE0-D3(BJ), which also gave the harmonic vibrations. That used x2c-TZVPPall on C and H, and the energies' basis on other atoms.", "energies": "Single points on those structures, each with a search for lower electronic states, in x2c-TZVPPall (quadruple zeta from K on) with added diffuse functions, and with no counterpoise correction. Open shells are unrestricted, and so is a singlet where that lowers it. Each species has the spin that is lowest in ωB97M-V, which is the main method. ωB97M(2) is a double hybrid. Its second-order term can fail badly for a partly filled d shell, above all in the first row.", "CCSD(T)": "On restricted Hartree–Fock orbitals, in x2c-TZVPPall, plus MP2's change on going to x2c-QZVPPall with added diffuse functions. Hf to Hg instead have cc-pwCVTZ-PP and cc-pwCVQZ-PP, with core potentials. The valence is correlated, with any shells just under it, and the rest is frozen. It isn't extrapolated to a complete basis.", "thermal_terms": "An ideal gas at 1 bar, of rigid rotors with PBE0-D3(BJ)'s unscaled harmonic vibrations. The entropy of modes under about 100 cm⁻¹ is damped by Grimme's formula. Only one conformer counts, so entropies and free energies of floppy molecules are rough. All the methods share these terms, and the spin–orbit shift.", "charges_and_bond_orders": "Intrinsic charges and spin populations come from the DFT code's own form of intrinsic atomic orbitals, and bond orders are Wiberg–Mayer indices in similar orbitals.", "spin_orbit_coupling": "Its shift is that of self-consistent two-component PBE0, in a triple-zeta basis with spin–orbit core potentials on heavy atoms. A light degenerate radical has its first-order lowering instead, and a free F, Cl or Br atom has its hydride's shift plus that lowering (an atom's from the DFT code's built-in PBE atom)."}, "check_against_measurements": "This reaction counts as unchecked, as the check had too few cases like it. On 30 measured transition metals' bond enthalpies (nearly all to F, Cl or methyl, and none of them to Zr or Hf), ωB97M-V is off by a mean of 18 kJ/mol (4.8%), and passes the marks that were set beforehand.", "check_of_the_search": "Of 139 random reactions that were searched again, with 2.5 times the effort and other random starts, 0 of 263 species and 2 of 32 saddles came out over 4 kJ/mol lower. The largest fall in a barrier was 41 kJ/mol (13%). The reaction enthalpies moved by a mean of 0.1 kJ/mol (0.04%). That leaves out 1 whose repeat hadn't ended.", "products_less_reactants": {"enthalpy_at_298_K_kJ_per_mol": {"ωB97M-V": 446.2, "PBE0-D3(BJ)": 436.4, "r²SCAN-D4": 439.3, "ωB97M(2)": 460.0, "CCSD(T)": 467.4}, "agreement": "The 5 values agree on its sign. They span 31 kJ/mol, or 7% of ωB97M-V's.", "its_parts_kJ_per_mol": {"ωB97M-V electronic energy": 458.9, "spin–orbit shift": -1.3, "PBE0-D3(BJ) zero-point energy": -11.6, "heating to 298 K": 0.2}, "PBE0-D3(BJ)_entropy_at_298_K_J_per_mol_K": 165, "ωB97M-V_Gibbs_energy_at_1_bar_kJ_per_mol": {"298 K": 397, "500 K": 360, "700 K": 323}, "D3(BJ)_dispersion's_part_of_PBE0's_value_kJ_per_mol": 10.7}, "the_broken_bond_in_PBE0-D3(BJ)": {"ligand": "OiPr", "distances_Å": {"Ta–O": 1.812}, "bond_order": 1.19, "relaxed_force_constant_N_per_m": 515, "ligand's_intrinsic_charge_e": -0.19, "ligand's_Bader_charge_e": -0.48, "electronic_energy_to_part_the_unrelaxed_fragments_kJ_per_mol": 525, "their_relaxation_afterwards_kJ_per_mol": {"the rest": -68, "the ligand": -8}}, "ceilings_on_the_rate": {"method": "A rough ceiling, as no path was searched: the equilibrium constant, times the rate at which the two products would rejoin if every collision of hard spheres 5 Å across did so, and at most kT/h. A barrier to rejoining, a change of spin or the need to line up makes the real rate lower, perhaps by powers of ten. It's the forward rate alone, in the high-pressure limit, so a small molecule at a reactor's pressure can be far slower, and a surface far faster. The rates aren't checked against measurements, and an error of 10 kJ/mol changes one 8-fold at 300 °C. The methods share their entropies, whose error can be tenfold too, and isn't in the spread.", "200 °C": {"log10_of_the_rate_per_s": {"ωB97M-V": -30.6, "PBE0-D3(BJ)": -29.5, "r²SCAN-D4": -29.8, "ωB97M(2)": -32.1, "CCSD(T)": -32.9}, "spread_across_methods_in_powers_of_ten": 3.4, "in_ωB97M-V": {"set_by": "the products' parting", "ΔH_kJ_per_mol": 445, "log10_of_the_prefactor_of_exp(−ΔH/RT)_per_s": 18.5}}, "300 °C": {"log10_of_the_rate_per_s": {"ωB97M-V": -21.9, "PBE0-D3(BJ)": -21.0, "r²SCAN-D4": -21.3, "ωB97M(2)": -23.2, "CCSD(T)": -23.8}, "spread_across_methods_in_powers_of_ten": 2.8, "in_ωB97M-V": {"set_by": "the products' parting", "ΔH_kJ_per_mol": 443, "log10_of_the_prefactor_of_exp(−ΔH/RT)_per_s": 18.5}}, "400 °C": {"log10_of_the_rate_per_s": {"ωB97M-V": -15.8, "PBE0-D3(BJ)": -15.1, "r²SCAN-D4": -15.3, "ωB97M(2)": -16.9, "CCSD(T)": -17.5}, "spread_across_methods_in_powers_of_ten": 2.4, "in_ωB97M-V": {"set_by": "the products' parting", "ΔH_kJ_per_mol": 442, "log10_of_the_prefactor_of_exp(−ΔH/RT)_per_s": 18.5}}}, "species": [{"species": "TaF4(OiPr)", "name": "tetrafluoro(isopropoxo)tantalum", "formula": "C3H7F4OTa", "spin": "singlet", "starts_relaxed": {"by the learned potential": 32, "by DFT, until clearly higher": 4}, "in_PBE0-D3(BJ)": {"bonds_to_the_centre": [{"ligand": "F", "count": 2, "distances_Å": {"Ta–F": 1.885}, "bond_order": 0.76, "relaxed_force_constant_N_per_m": 390, "ligand's_intrinsic_charge_e": -0.5}, {"ligand": "F", "count": 2, "distances_Å": {"Ta–F": 1.866}, "bond_order": 0.8, "relaxed_force_constant_N_per_m": 406, "ligand's_intrinsic_charge_e": -0.48}, {"ligand": "OiPr", "count": 1, "distances_Å": {"Ta–O": 1.812}, "bond_order": 1.19, "relaxed_force_constant_N_per_m": 515, "ligand's_intrinsic_charge_e": -0.19}], "angles_degrees": {"F–Ta–F": [86, 87, 135, 161], "F–Ta–O": [99, 100, 112, 113]}, "centre's_charge_e": {"intrinsic": 2.15, "Bader": 3.19}, "dipole_moment_D": 4.93, "highest_filled_level_eV": -9.78, "orbital_gap_eV": 8.33, "zero_point_energy_kJ_per_mol": 281.2, "entropy_at_298_K_J_per_mol_K": 475, "strongest_harmonic_infrared_bands_[cm⁻¹,km/mol]": [[644, 247], [674, 195], [705, 119], [1073, 128], [1169, 446]], "atoms_Å": "Ta 0.000 0.000 0.000; F -1.101 -1.040 1.122; F -0.295 -1.317 -1.289; F 1.462 0.541 -1.056; F 1.129 0.184 1.473; C -2.329 2.741 -1.771; C -2.205 2.312 -0.328; C -3.432 1.608 0.203; O -1.081 1.439 -0.209; H -1.408 3.210 -2.117; H -3.143 3.460 -1.872; H -2.547 1.882 -2.407; H -1.968 3.176 0.299; H -4.284 2.288 0.181; H -3.670 0.738 -0.412; H -3.280 1.276 1.230"}}, {"species": "TaF4", "name": "tantalum tetrafluoride", "formula": "F4Ta", "spin": "doublet", "⟨S²⟩_in_ωB97M-V": 0.751, "starts_relaxed": {"by the learned potential": 16, "by DFT, until clearly higher": 5}, "in_PBE0-D3(BJ)": {"bonds_to_the_centre": [{"ligand": "F", "count": 4, "distances_Å": {"Ta–F": 1.857}, "bond_order": 0.85, "relaxed_force_constant_N_per_m": 473, "ligand's_intrinsic_charge_e": -0.47}], "angles_degrees": {"F–Ta–F": [97, 140]}, "centre's_charge_e": {"intrinsic": 1.87, "Bader": 2.7}, "centre's_intrinsic_spin_population": 0.96, "dipole_moment_D": 0.0, "highest_filled_level_eV": -6.6, "orbital_gap_eV": 3.92, "zero_point_energy_kJ_per_mol": 21.7, "entropy_at_298_K_J_per_mol_K": 340, "strongest_harmonic_infrared_bands_[cm⁻¹,km/mol]": [[161, 44], [672, 56], [682, 401]], "atoms_Å": "Ta 0.000 0.000 0.000; F 0.083 1.720 -0.693; F -1.391 0.309 1.191; F 1.829 -0.321 0.011; F -0.521 -1.708 -0.510"}}, {"species": "OiPr", "name": "isopropoxyl radical", "formula": "C3H7O", "smiles": "CC(C)[O]", "spin": "doublet", "⟨S²⟩_in_ωB97M-V": 0.754}], "run_times": ["search over shapes, conformers and spins, with the learned potential OrbMol-v2, 3 runs (5 to 16 atoms): 14 to 83 s each on 4 vCPUs (AMD EPYC).", "PBE0-D3(BJ) relaxations and vibrations, in the DFT code (16 atoms): 706 s on 8 vCPUs (AMD EPYC).", "single points in four functionals, with PBE0's charges and bond orders, in the DFT code (16 atoms): 159 s on 8 vCPUs (AMD EPYC).", "PBE0-D3(BJ) relaxations and vibrations, in the DFT code, 2 runs (5 to 11 atoms): 35 to 732 s each on 4 vCPUs (AMD EPYC).", "single points in four functionals, with PBE0's charges and bond orders, in the DFT code, 2 runs (5 to 11 atoms): 49 to 60 s each on 4 vCPUs (AMD EPYC).", "PBE0 single points without and with spin–orbit coupling, in the DFT code (16 atoms): 16 s on 8 vCPUs (AMD EPYC).", "CCSD(T) in a triple-zeta basis, and MP2 in a quadruple-zeta one, in the DFT code (16 atoms): 404 s on 32 vCPUs (AMD EPYC).", "PBE0 single points without and with spin–orbit coupling, in the DFT code, 2 runs (5 to 11 atoms): 18 to 33 s each on 4 vCPUs (AMD EPYC).", "CCSD(T) in a triple-zeta basis, and MP2 in a quadruple-zeta one, in the DFT code, 2 runs (5 to 11 atoms): 95 to 168 s each on 8 vCPUs (AMD EPYC).", "PBE0-D3(BJ) single points of the two unrelaxed fragments, in the DFT code (5 atoms): 24 s on 4 vCPUs (AMD EPYC)."]}